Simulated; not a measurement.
{"formula": "BaSrMgTeO6", "space_group": "F-43m", "property": "dielectric response", "method": {"name": "r²SCAN perturbation theory, at 0 K", "program": "dft", "known_error": "In our tests against measurements, in r²SCAN, electronic permittivities of main-group and closed-shell compounds were typically 4% too high (65 crystals), and static ones under 20 were 4% off (85, mostly measured at room temperature)."}, "notes": ["The indices and the reflectance, at normal incidence, hold well below the gap and above the vibrations, and the polarisability is by Clausius and Mossotti's relation.", "Tensors have x along a and y in the plane of a and b, and a Born tensor is that of the atom at its site's listed position, with a row for each direction of the field.", "The listed frequencies are harmonic, at Γ and transverse, with each degenerate set given once. Stability away from Γ wasn't calculated.", "The static permittivity is for a cell that keeps its shape, so it leaves out any part from a piezoelectric strain.", "The values leave out spin–orbit coupling.", "The remaining notes are on the crystal's structure and ground state.", "The gap in r²SCAN is typically 20 to 30% too narrow, by our tests."], "values": {"static_permittivity": 17.1, "electronic_permittivity": 3.6, "ionic_permittivity": 13.5, "refractive_index": 1.9, "principal_refractive_indices": [1.898, 1.898, 1.898], "birefringence": 0.0, "reflectance_below_the_gap": 0.096, "electronic_polarisability_Å3_per_formula_unit": 14.4, "static_permittivity_tensor": [[17.1, 0, 0], [0, 17.1, 0], [0, 0, 17.1]], "electronic_permittivity_tensor": [[3.6, 0, 0], [0, 3.6, 0], [0, 0, 3.6]], "born_charges_e": [{"site": "Ba", "mean": 2.73}, {"site": "Sr", "mean": 2.56}, {"site": "Mg", "mean": 2.55}, {"site": "Te", "mean": 4.6}, {"site": "O", "mean": -2.07, "tensor": [[-2.65, 0, 0], [0, -1.78, 0.12], [0, 0.12, -1.78]]}], "infrared_active_frequencies_cm-1": [109, 152, 301, 379, 415, 659], "permittivity_that_each_adds": [5.77, 2.79, 3.5, 0.65, 0.19, 0.63], "other_optical_frequencies_cm-1": [48, 286, 570, 753], "highest_polar_longitudinal_frequency_cm-1": 742}, "structure": {"cell": {"a": 8.035}, "sites": [["Ba", "4a", 0, 0, 0], ["Sr", "4b", 0.5, 0.5, 0.5], ["Mg", "4c", 0.25, 0.25, 0.25], ["Te", "4d", 0.75, 0.75, 0.75], ["O", "24g", 0.5102, 0.25, 0.25]], "relaxed_in": "r²SCAN", "starting_structure": "a calculated one from the Materials Project"}, "ground_state": {"method": "r²SCAN", "program": "dft", "energy_above_hull_meV_per_atom": 11, "magnetic_order": "none"}, "notes_on_the_results": {"notes": ["Of the 13.5 that the ions add to the mean permittivity, 5.77 comes from the vibration at 109 cm⁻¹ (kinetic energy 80% Sr), 3.50 from that at 301 cm⁻¹ (74% Mg and 24% O) and 2.79 from that at 152 cm⁻¹ (65% Ba, 19% Te and 14% O). The polar vibrations' mean frequency, weighted by what each adds and taken over inverse squares, is 144 cm⁻¹.", "The lowest optical vibration's kinetic energy is 100% O, and the highest one's 100% O."]}, "run_times": {"this_property": ["r²SCAN DFPT Γ-point phonons, permittivity and Born charges with their ground state (10 atoms, 4×4×4 k-mesh, further k-points of its own for the field's response): 35 s on 4 vCPUs (AMD EPYC)."]}}